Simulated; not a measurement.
{"formula": "BaAg2Ga2", "space_group": "I4/mmm", "property": "relaxed structure and formation energy", "method": {"name": "r²SCAN", "program": "dft", "known_error": "On alloys and other crystals with few anions or none in our tests, it missed measured formation enthalpies by 0.05 eV per atom and volumes by 1.5% on average. Its competing phases and elements may have used any of our builds. Put on one zero, their energies agreed within 0.13 meV per atom in nine of ten, but about one magnetic run in fifty ended in another state."}, "notes": ["The hull is built from a list of measured and predicted phases of these elements, in the same method. Most of those were relaxed by a learned potential and then loosely by DFT, which in a few left the potential's cell as it was.", "In our tests the cohesive energies of 22 transition metals missed by 0.4 eV per atom on average, and a compound carries its elements' errors in proportion.", "The states at the Fermi level are averaged over about 0.1 eV.", "The formation energy is relative to bcc Ba, fcc Ag and α-Ga.", "Our list of phases has no other structure of this formula, so none was compared."], "values": {"formation_energy_eV_per_atom": -0.324, "energy_above_hull_meV_per_atom": 29, "cohesive_energy_eV_per_atom": 3.02, "band_gap_eV": 0.0, "states_at_fermi_level_per_eV_per_atom": 0.45, "unenhanced_sommerfeld_coefficient_mJ_per_K2_per_mol_of_atoms": 1.06, "density_g_per_cm3": 6.98, "volume_Å3_per_atom": 23.43, "magnetic_order": "none", "dimensions_of_bonding": 3, "is_polar": false, "nearest_neighbours_Å": {"Ga–Ga": 2.55, "Ag–Ga": 2.71, "Ba–Ag": 3.47}, "neighbours": {"Ba": "8 Ag at 3.47 Å and 10 Ga (8 at 3.67 and 2 at 3.68 Å)", "Ag": "4 Ga at 2.71 Å, 4 Ag at 3.44 Å and 4 Ba at 3.47 Å", "Ga": "1 Ga at 2.55 Å, 4 Ag at 2.71 Å and 5 Ba (4 at 3.67 and 1 at 3.68 Å)"}, "lowest_mixture_of_other_formulas": [{"formula": "BaAgGa3", "space_group": "Cmcm", "share_of_atoms": 0.571, "formation_energy_eV_per_atom": -0.433, "structure_is_by_analogy": true}, {"formula": "BaAg5", "space_group": "P6/mmm", "share_of_atoms": 0.343, "formation_energy_eV_per_atom": -0.164, "structure_is_from": "the Materials Project"}, {"formula": "BaGa2", "space_group": "P6/mmm", "share_of_atoms": 0.086, "formation_energy_eV_per_atom": -0.577, "structure_is_from": "the Materials Project"}], "energy_above_that_mixture_meV_per_atom": 29}, "structure": {"cell": {"a": 4.861, "c": 9.914}, "sites": [["Ba", "2a", 0, 0, 0], ["Ag", "4d", 0, 0.5, 0.25], ["Ga", "4e", 0, 0, 0.3713]], "relaxed_in": "r²SCAN", "before_relaxation": {"source": "a calculated one from the Open Quantum Materials Database", "space_group": "I4/mmm", "cell": {"a": 4.891, "c": 10.117}, "sites": [["Ba", "2a", 0, 0, 0], ["Ag", "4d", 0, 0.5, 0.25], ["Ga", "4e", 0, 0, 0.3719]]}}, "notes_on_the_results": {"notes": ["DFT reaches this structure both by itself and after a learned potential has taken the relaxation's first steps. No distortion of lower symmetry was looked for, except any that an order of spins or orbitals brings, so the crystal may be unstable against one.", "No lower state came from starting with parallel spins."]}, "run_times": {"relaxation_and_ground_state": ["The learned potential PET-MAD, first guess at the structure, which DFT may not use (5 atoms): 16 s on 4 vCPUs (AMD EPYC).", "r²SCAN single point, 6 runs (5 atoms): from 6 s (245 k-points, light settings) to 12 s (800 k-points) on 4 vCPUs (AMD EPYC), summing to 52 s.", "r²SCAN relaxation, 3 runs (5 atoms): from 8 s (128 k-points, 4 steps) to 19 s (400 k-points, 7 steps) on 4 vCPUs (AMD EPYC), summing to 39 s.", "r²SCAN relaxation (5 atoms, 800 k-points, 4 steps): 8 s on 16 vCPUs (AMD EPYC).", "r²SCAN single point with band energies (5 atoms, 400 k-points, bands at 199 k-points): 18 s on 4 vCPUs (AMD EPYC).", "Together these used 10 vCPU-minutes."]}}